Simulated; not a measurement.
{"formula": "Ti4Pd3Cu2", "space_group": "C2/m", "property": "orbital make-up of the electronic states", "method": {"name": "r²SCAN, with Löwdin's projections of the states", "program": "our DFT code", "known_error": "In our tests on 61 crystals, our DFT code and VASP agreed within 0.05 eV on a centre and 1 point on a share nine times in ten, but another choice of orbitals often changes a share by 10 to 60% of itself, and typically moves a centre by 0.1 eV, or by 0.3 for an early metal's d and 0.7 for a metal's p."}, "notes": ["Our DFT code projects the states on free atoms' orbitals, made orthogonal by Löwdin's method, and our own script averages over energy, so counts and shares are approximate.", "A shell's centre is the mean energy of the middle 80% of its filled states, over all its element's atoms, and its marks are the means around their 10% and 90% points. Its count includes its share of the bonds, so a formally empty shell has one too.", "Energies are from the Fermi level, and states are counted down to −12 eV, or −17 for Ti 3d. A shell may have gaps between its marks, so its centre is a mean and needn't be a level. Weight in a distant band can pull a mark far out, and the centre too.", "Densities of states are of both spins, and are converged to about 5%, except beside narrow peaks and in dips. Those at the Fermi level are averaged over about 0.1 eV, so beside a steep edge they take in its tail.", "The rest of the states lies in shells that aren't named, such as most elements' outer s, or in no orbital, as between the atoms. Most metals' empty p shells aren't projected on, so their neighbours' counts and shares take in part of that weight.", "The remaining notes are on the crystal's structure and ground state.", "r²SCAN can give a metal moments that are too large, or that the real one lacks, and can choose the wrong order."], "values": {"filled_shells": {"Ti 3d": {"electrons_per_atom": 2.9, "centre_eV": -1.74, "lower_mark_eV": -4.6, "upper_mark_eV": -0.2}, "Pd 4d": {"electrons_per_atom": 9.2, "centre_eV": -3.76, "lower_mark_eV": -5.0, "upper_mark_eV": -2.1}, "Cu 3d": {"electrons_per_atom": 9.7, "centre_eV": -3.2, "lower_mark_eV": -4.4, "upper_mark_eV": -2.3}}, "states_at_the_fermi_level_per_eV_per_atom": 0.65, "mean_states_per_eV_per_atom_in_ranges_from_the_fermi_level": {"−1.5 to 0 eV": 0.8, "−0.3 to 0 eV": 0.86, "0 to 0.3 eV": 0.67, "0 to 1.5 eV": 0.85}, "shares_at_the_fermi_level_percent": {"Ti 3d": 67, "Pd 4d": 9, "Cu 3d": 4, "the rest": 19}, "states_at_the_fermi_level_per_eV_per_atom_of_its_element": {"Ti 3d": 0.99, "Pd 4d": 0.18, "Cu 3d": 0.13}}, "structure": {"cell": {"a": 8.731, "b": 3.939, "c": 8.149, "beta": 108.07}, "sites": [["Ti", "4i", 0.0178, 0, 0.3369], ["Ti", "4i", 0.3329, 0, 0.1152], ["Pd", "2a", 0, 0, 0], ["Pd", "4i", 0.3339, 0, 0.4417], ["Cu", "4i", 0.3289, 0, 0.7817]], "relaxed_in": "r²SCAN", "starting_structure": "a calculated one from the Alexandria database"}, "ground_state": {"method": "r²SCAN", "program": "our DFT code", "energy_above_hull_meV_per_atom": 88, "magnetic_order": "antiferromagnetic"}, "notes_on_the_results": {"notes": ["Within 1.5 eV of the Fermi level the density of states, per eV and atom and averaged over about 0.1 eV, is highest (1.13) at +0.90 eV. Within 1.5 eV of the Fermi level it is lowest (0.58) at the lower end of that range."]}, "run_times": {"this_property": ["Our DFT code, r²SCAN single point with density of states (18 atoms, 405 k-points, 2,312-point k-mesh for the density of states, spin-polarised): 4.6 min on 16 vCPUs (Intel Xeon)."]}}